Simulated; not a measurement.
{"formula": "RuOsP4", "space_group": "P2/m", "property": "band gap under pressure", "method": {"name": "r²SCAN, from cells of slightly less and more volume with the shape and atoms relaxed, at 0 K", "program": "dft", "known_error": "In our tests of r²SCAN on nine mostly stiff crystals without moments, the gap's dE/d ln V was on average 1.0 eV from the measured one and its dE/dP 7 meV per GPa, though a soft crystal's error per GPa can be many times that."}, "notes": ["The slopes leave out spin–orbit coupling, which can change them."], "caution": "Some of these results are doubtful; see the notes after them.", "values": {"gap_slope_with_pressure_meV_per_GPa": 1.4, "gap_slope_with_log_volume_eV": -0.29, "least_direct_gap_slope_with_log_volume_eV": -1.55, "hydrostatic_bulk_modulus_GPa": 208}, "structure": {"cell": {"a": 5.108, "b": 2.922, "c": 5.906, "beta": 90.06}, "sites": [["Ru", "1a", 0, 0, 0], ["Os", "1h", 0.5, 0.5, 0.5], ["P", "2m", 0.1628, 0, 0.6272], ["P", "2n", 0.3367, 0.5, 0.1264]], "relaxed_in": "r²SCAN", "starting_structure": "a calculated one from the Open Quantum Materials Database"}, "ground_state": {"method": "r²SCAN", "program": "dft", "energy_above_hull_meV_per_atom": 0, "band_gap_eV": 0.74, "band_gap_with_spin_orbit_eV": 0.75, "magnetic_order": "none"}, "notes_on_the_results": {"notes": ["With 2% less and more volume (steps of 0.02 in ln V), and the shape and atoms relaxed, the pressure changes by +4.34 and −3.96 GPa, which is a bulk modulus of 208 GPa. Each 1% of volume changes a by 0.25%, b by 0.47% and c by 0.29%, and the angles too.", "The r²SCAN gap changes by +5 meV when squeezed and by −7 meV when stretched, so dE/d ln V is −0.29 eV and dE/dP is 1.4 meV per GPa.", "The least direct gap changes by +31 meV when squeezed and by −31 meV when stretched, so its dE/d ln V is −1.55 eV and its dE/dP is 7.4 meV per GPa.", "A slope of under 1 eV in the volume is within the method's error, so even its sign is unsure.", "The remaining notes are on the crystal's structure and ground state.", "At its size, the gap in r²SCAN is typically 20 to 40% too narrow, by our tests, and can be under half the real one."]}, "run_times": {"this_property": ["r²SCAN relaxation in a fixed cell, 7 runs (6 atoms, 420 k-points): from 6 s (2 steps) to 18 s (3 steps) on 16 vCPUs (Intel Xeon), summing to 69 s.", "r²SCAN single point with band energies, 3 runs (6 atoms): from 14 s (252 k-points, bands at 93 k-points) to 15 s (252 k-points, bands at 100 k-points) on 4 vCPUs (Intel Xeon), summing to 43 s.", "Together these used 21 vCPU-minutes."]}}